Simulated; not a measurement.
{"subject": "Segregation of Ag to the coincidence interface of Mo(001) with TiN(001)", "series": ["Guests at the coincidence interface of Mo(001) with TiN(001), in which the guest changes", "Ag at the interfaces of Mo (bcc), in which the other material or the faces that meet changes"], "method": "Plane-wave PAW r²SCAN, at a cutoff of 510 eV, with no spin–orbit coupling, zero-point energy or entropy. The periodic cell has 146 sites and one guest for every 0.79 nm² of the interface, 8.9 Å from its images. Its size is fixed, and its second interface, whose atoms are held, is 15.0 Å away across the Mo. The learned potential PET-MAD proposed forms at the interface from 28 starts. r²SCAN relaxed 5 of those forms, mostly the likeliest to be lowest. The perfect crystal, in a cell of 128 sites, was searched likewise. The starts had the guest both on sites and in holes, and an atom that it replaces goes to the perfect crystal. The interface has more symmetry than the whole cell, so some of the forms that were relaxed may be near copies. Only the lowest of any that match is listed. A guest beside a vacancy wasn't tried, and a large one may lie lower there. Nor was it tried on the sites of the TiN or inside that, where it may lie lower. Relaxations ran to 0.015 eV/Å, looser than the program's default, on 5 k-points with a Gaussian smearing of 0.25 eV. Each energy is a single point on 33 k-points, at a smearing of 0.15 eV, with a search for lower electronic states, extrapolated to no smearing. In those the program solves a few k-points and interpolates to the rest, which isn't its default, and the search's trials take a coarser mesh. The other cells' meshes are about as dense. The other methods are such single points on r²SCAN's lowest structures, scaled to their own volume of Mo: PBEsol (480 eV, lengths × 0.9932) and RPBE (480 eV, lengths × 1.008). Neighbours are an element's atoms up to 1.25 times as far as its nearest. A segregation energy is a form's energy less that of the guest's lowest form in the perfect crystal, so a negative one means that the interface binds it. Whether the guest would dissolve or precipitate isn't tested.", "known_errors": "In our tests on 6 cases at interfaces, twice the area moved the lowest segregation energy by 0.04 eV on average (8% of the mean size, and at most 0.11 eV), and the change in the work of separation by 0.07 eV on average (8% of the mean size, and at most 0.18 eV). Harder searches on other potentials found a form over 0.05 eV lower, in the bulk or at the interface, in none of 20 random cases, and on the faces in 4 of 20. None of those tests had a compound wire or SiO2. ", "lab_check": "Too few measurements could be compared to pass or fail our segregation energies at interfaces. Against the only one, a loosely measured enthalpy at Al's interface with Al₂O₃, r²SCAN bound the guest too weakly, by 57% of the measured size.", "clean_interface": {"method": "r²SCAN", "surface_cells_of_wire_and_partner": [8, 9], "angle_between_their_shortest_lattice_vectors_deg": 45.0, "wire_strain_percent": 0, "partner_principal_strains_percent": [-0.7, -0.7], "wire_thickness_A": 15.0, "partner_thickness_A": 8.7, "wire_atoms_in_a_full_layer": 8, "wire_atoms_added_at_the_interface": 2, "wires_outer_layers": [{"atoms": 10, "spacing_from_the_partners_first_layer_A": 2.23}], "pairs_across_the_interface": {"Mo-N": {"shortest_A": 2.03, "within_2.7_A": {"pairs_per_nm2": 11.3, "mean_A": 2.19}}, "Mo-Ti": {"shortest_A": 2.56, "within_3.77_A": {"pairs_per_nm2": 46.6, "mean_A": 3.04}}}, "work_of_separation_J_m2": 2.38, "parted_face": "The faces keep the interface's own arrangement or number of atoms, so they aren't both perfect.", "work_of_adhesion_against_a_perfect_face_J_m2": 2.26, "work_of_parting_one_layer_within_the_wire_J_m2": 4.89, "found_by": "learned potentials' searches over translations and the number of the wire's atoms, with the lowest forms relaxed in r²SCAN. The orientation and termination were chosen, and the interface was kept sharp."}, "in_the_perfect_crystal": [{"form": "in place of Mo", "r²SCAN": {"site_without_the_guest": {"neighbours": "14 Mo at a mean 2.91 Å", "Voronoi_volume_A3": 15.6}, "guest_to_neighbours_A": {"Mo": [2.79, 2.79, 2.79, 2.79, 2.79, 2.79, 2.79, 2.79, 3.11, 3.11, 3.12, 3.12, 3.12, 3.12]}, "guest_Voronoi_volume_A3": 16.3, "largest_move_of_the_host_A": 0.06, "guest_Bader_charge_e": -0.61}}], "at_the_interface": [{"form": "in place of Mo, 1.8 Å from the plane", "r²SCAN": {"site_without_the_guest": {"neighbours": "1 Ti at a mean 2.56 Å, 9 Mo at a mean 2.73 Å and 4 N at a mean 3.54 Å", "Voronoi_volume_A3": 15.3}, "guest_to_neighbours_A": {"Ti": [2.63], "Mo": [2.74, 2.74, 2.74, 2.74, 2.83, 2.83, 2.83, 2.83, 2.93], "N": [3.32, 3.32, 3.34, 3.34]}, "guest_Voronoi_volume_A3": 16.5, "largest_move_of_the_host_A": 0.31, "guest_Bader_charge_e": -0.82, "segregation_energy_eV": -2.3}}, {"form": "in place of Mo, 1.2 Å from the plane", "r²SCAN": {"site_without_the_guest": {"neighbours": "1 N at a mean 2.30 Å, 7 Mo at a mean 2.82 Å and 4 Ti at a mean 3.15 Å", "Voronoi_volume_A3": 16.3}, "guest_off_that_site_A": 0.4, "guest_to_neighbours_A": {"Mo": [2.69, 2.69, 2.74, 2.74, 2.88, 2.88, 3.01, 3.14, 3.24], "Ti": [2.78, 3.42, 3.44], "N": [2.8, 3.48, 3.49]}, "guest_Voronoi_volume_A3": 17.3, "largest_move_of_the_host_A": 0.22, "guest_Bader_charge_e": -0.65, "segregation_energy_eV": -0.95}}, {"form": "in place of Mo, 1.3 Å from the plane (the roomiest site)", "r²SCAN": {"site_without_the_guest": {"neighbours": "1 N at a mean 2.35 Å, 9 Mo at a mean 3.00 Å and 4 Ti at a mean 3.19 Å", "Voronoi_volume_A3": 17.7}, "guest_to_neighbours_A": {"N": [2.33], "Mo": [2.88, 2.88, 2.88, 2.89, 3.19, 3.2, 3.2, 3.21, 3.48, 3.49, 3.49, 3.5, 3.56], "Ti": [3.06, 3.07, 3.07, 3.07]}, "guest_Voronoi_volume_A3": 18.4, "largest_move_of_the_host_A": 0.15, "guest_Bader_charge_e": -0.24, "segregation_energy_eV": -0.68}}, {"form": "in place of Mo, 0.8 Å from the plane (the tightest site)", "r²SCAN": {"site_without_the_guest": {"neighbours": "1 N at a mean 2.03 Å and 4 Mo at a mean 2.58 Å", "Voronoi_volume_A3": 15.1}, "guest_to_neighbours_A": {"N": [2.2], "Mo": [2.51, 2.75, 2.86, 2.87], "Ti": [2.91, 2.92, 2.96, 2.96]}, "guest_Voronoi_volume_A3": 17.0, "largest_move_of_the_host_A": 0.36, "guest_Bader_charge_e": -0.66, "segregation_energy_eV": -0.45}}], "lowest_form": {"segregation_energy_eV": {"r²SCAN": -2.3, "PBEsol": -2.23, "RPBE": -2.08}, "agreement": "The methods agree on the sign. In r²SCAN, PBEsol and RPBE the interface binds the guest. They span 0.22 eV, or 10% of the largest."}, "cohesion": {"method": "The cell is parted between its two materials by 13 Å of vacuum, with a dipole correction, and relaxed. The change in the work of separation is the guest's energy on the faces less that in its lowest form at the interface (Rice and Wang's measure), so a positive one strengthens it and a negative one embrittles it. This is ideal brittle parting, with no plasticity, and it matters only as far as the guest gathers there. r²SCAN relaxed 5 of the potential's forms on the faces. Some places that would also draw an added Mo atom out of the perfect crystal aren't counted for an added guest. The two materials stay joined at the cell's second interface.", "lab_check": "This sort missed its lab check, of the sign of a guest's effect on adhesion. With the guest in the lowest form that counted on either face, r²SCAN (in some cases r²SCAN+rVV10) had the right sign in 12 of 13 cases where it lowers a measured adhesion, and in 6 of 11 where it raises one (3 of 11 before we found values on oxides' faces unsound, and stopped counting them). With the guest kept on the wire's face those were 9 of 13 and 9 of 11. Most of the measurements are loose, and a bare face can be far more reactive than a real one.", "with_the_guest_on_the_face_of_the_wire": {"form": "in place of Mo, 1.1 Å beneath the outermost plane of the face of Mo, though open to the vacuum", "r²SCAN": {"site_without_the_guest": {"neighbours": "6 Mo at a mean 2.75 Å"}, "guest_off_that_site_A": 0.37, "guest_to_neighbours_A": {"Mo": [2.85, 2.85, 2.87, 2.87, 3.17, 3.22, 3.23, 3.24, 3.32]}, "largest_move_of_the_host_A": 0.1, "guest_Bader_charge_e": -0.43, "change_in_work_function_eV": 0.08, "segregation_energy_eV": -2.49}, "change_in_work_of_separation_eV_per_guest": {"r²SCAN": -0.19, "PBEsol": -0.17, "RPBE": -0.39}, "at_this_coverage": {"r²SCAN": {"J_m2": -0.04, "percent_of_the_clean_work": -1.6}}, "agreement": "The methods agree on the sign. In r²SCAN, PBEsol and RPBE it lowers the work of separation of the interface. They span 0.22 eV, or 56% of the largest."}, "with_the_guest_on_the_face_of_the_other_material": {"form": "added, 2.4 Å beyond the outermost plane of the face of TiN", "r²SCAN": {"guest_to_neighbours_A": {"Ti": [2.87, 2.93], "N": [2.94, 2.96]}, "largest_move_of_the_host_A": 0.11, "guest_Bader_charge_e": -0.41, "change_in_work_function_eV": 0.89, "segregation_energy_eV": -0.47}, "change_in_work_of_separation_eV_per_guest": {"r²SCAN": 1.83, "PBEsol": 2.08, "RPBE": 1.3}, "at_this_coverage": {"r²SCAN": {"J_m2": 0.37, "percent_of_the_clean_work": 15.5}}, "agreement": "The methods agree on the sign. In r²SCAN, PBEsol and RPBE it raises the work of this parting, which isn't the easiest. They span 0.78 eV, or 38% of the largest."}}, "structure": {"about": "The lowest form at the interface, relaxed in r²SCAN, in Å, from the guest outwards. The interface is normal to z.", "cell": [[6.301, 6.301, 0.0], [-6.301, 6.301, 0.0], [-0.391, -0.391, 23.641]], "atoms": "Ag 0.00 0.00 0.00; Ti 0.00 0.00 2.63; Mo -1.67 -1.67 -1.38; Mo -1.67 1.67 -1.38; Mo 1.67 -1.67 -1.38; Mo 1.67 1.67 -1.38; Mo 0.00 2.80 0.38; Mo 2.80 0.00 0.38; Mo 0.01 -2.81 0.38; Mo -2.81 0.00 0.37; Mo 0.00 0.00 -2.93; N -2.12 0.00 2.55; N 0.00 -2.13 2.55; N 2.13 0.00 2.57; N 0.00 2.13 2.57; Ti -2.04 -2.04 2.74; Ti -2.04 2.05 2.75; Ti 2.05 -2.04 2.75; Ti 2.05 2.04 2.76; Mo -3.11 0.00 -2.96; Mo 0.00 -3.11 -2.96; Mo 0.00 3.11 -2.96; Mo 3.11 0.00 -2.96; Mo 2.23 -4.07 0.76; Mo -2.22 4.07 0.77; Mo -4.07 -2.23 0.76; Mo -2.23 -4.07 0.76; N 0.01 0.00 4.76; Ti -4.25 0.00 2.74; Mo 1.57 1.57 -4.54; Ti 0.01 -4.25 2.73; Ti 0.00 4.25 2.73; Ti 4.26 0.00 2.73; Mo -1.57 1.57 -4.54; Mo 1.57 -1.57 -4.54; Mo -1.57 -1.57 -4.55; Ti -2.09 0.01 4.79; Ti 0.01 -2.09 4.79; Ti 0.00 2.10 4.82; Ti 2.10 0.00 4.82; Mo -4.84 1.46 -1.50; Mo -1.45 4.85 -1.49; Mo 1.46 4.85 -1.50; Mo 4.85 1.46 -1.50; Mo 3.15 3.15 -2.95; Mo -3.15 3.15 -2.95; N -2.10 -4.20 2.78; N -4.20 -2.10 2.78; N -4.20 2.10 2.79; N -2.10 4.20 2.79; N -2.10 -2.10 4.80; N -2.10 2.11 4.82; N 2.11 -2.10 4.83; N 2.11 2.10 4.82; Mo 0.00 0.00 -6.09; Mo -6.30 0.00 0.33; N -4.19 0.00 4.83; N 0.00 -4.19 4.83; N 4.20 0.00 4.84; N 0.00 4.20 4.84; Ti -2.10 -4.20 4.80; Ti -4.20 -2.10 4.80; Ti -4.20 2.10 4.82; Ti -2.09 4.20 4.82; Mo 4.72 -1.59 -4.55; Mo 1.58 4.72 -4.57; Mo 4.72 1.58 -4.56; Mo -4.72 1.58 -4.57; N -6.30 0.00 2.65; Mo 3.14 0.00 -6.10; Mo 0.00 3.14 -6.10; Mo -3.14 0.00 -6.11; Mo 0.00 -3.14 -6.11; Ti -0.01 -0.01 6.92; Mo 0.00 6.30 -3.05; N -2.10 0.01 6.93; N 0.01 -2.10 6.93; N 0.00 2.11 6.93; N 2.11 0.00 6.94; Mo -3.15 3.15 -6.10; Mo 3.15 3.15 -6.10; Ti -2.10 -2.11 6.94; Ti 2.12 2.12 6.94; Ti 2.13 -2.10 6.96; Ti -2.10 2.13 6.96; Ti -6.30 0.00 4.88; Mo 1.57 1.57 -7.71; Mo -1.58 1.57 -7.72; Mo 1.57 -1.58 -7.72; Mo -1.57 -1.57 -7.74; Ti -4.18 -0.02 6.96; Ti -0.01 -4.18 6.96; Ti -0.01 4.20 7.01; Ti 4.20 -0.01 7.01; N -4.20 2.10 6.94; N -2.10 -4.21 6.96; N -4.21 -2.10 6.96; N -2.09 4.21 6.98; Mo 6.30 0.00 -6.12; N -0.01 -0.01 9.11; Mo -1.58 4.72 -7.67; Mo 1.58 4.72 -7.71; Mo 4.73 1.58 -7.71; Mo -4.72 1.58 -7.72; Ti 2.05 0.05 9.01; Ti 0.05 2.05 9.01; Ti 0.02 -2.08 9.02; Ti -2.08 0.02 9.02; Mo -0.01 -0.01 -9.26; N 0.00 -6.30 6.95; N -2.09 -2.09 8.91; N 2.13 2.13 9.10; N -2.12 2.12 9.11; N 2.12 -2.12 9.11; Mo 0.01 3.14 -9.25; Mo 3.14 0.01 -9.25; Mo -3.14 0.00 -9.27; Mo 0.00 -3.14 -9.27; N -0.01 -4.16 9.11; N -4.16 -0.01 9.11; N -0.02 4.19 9.22; N 4.19 -0.03 9.22; Ti -4.24 2.06 9.01; Ti -2.09 4.21 9.11; Ti -4.24 -2.09 9.11; Ti -2.09 -4.25 9.11; Mo -3.16 3.14 -9.26; Mo 3.16 3.16 -9.26; Ti -6.23 0.07 8.98; Mo 1.57 1.57 -10.89; Mo -1.57 1.56 -10.90; Mo 1.56 -1.57 -10.90; Mo -1.57 -1.58 -10.94; Mo 0.01 6.31 -9.25; Mo -0.33 -0.33 11.26; Mo 2.99 -0.49 11.31; Mo -0.49 2.99 11.31; Mo -1.58 4.72 -10.71; Mo -3.65 -0.34 11.26; Mo -0.34 -3.65 11.26; Mo 2.66 2.66 11.25; Mo 4.73 1.60 -10.86; Mo 1.60 4.73 -10.86; Mo -4.72 1.58 -10.89; Mo -3.38 2.92 11.27; Mo -0.57 5.73 11.34"}, "run_times": ["relaxations with the learned potential PET-MAD, which propose the guest's sites, 3 runs (128 to 146 atoms): 97 to 242 s each on 16 vCPUs (AMD EPYC).", "r²SCAN relaxation, 11 runs (128 to 146 atoms): 151 to 2,314 s each on 8 vCPUs (AMD EPYC, Intel Xeon).", "r²SCAN single point, with a search for lower electronic states, in the DFT code, 3 runs (128 to 146 atoms): 35 to 78 s each on one H200.", "r²SCAN single point, with a search for lower electronic states, in the DFT code, 6 runs (128 to 146 atoms): 485 to 1,332 s each on 16 vCPUs (AMD EPYC, Intel Xeon).", "PBEsol stresses of the perfect crystal, for its lattice, in the DFT code (1 atoms): 5 s on 16 vCPUs (AMD EPYC).", "PBEsol single point, with a search for lower electronic states, in the DFT code, 3 runs (128 to 146 atoms): 269 to 800 s each on 16 vCPUs (AMD EPYC, Intel Xeon).", "RPBE stresses of the perfect crystal, for its lattice, in the DFT code (1 atoms): 4 s on 16 vCPUs (AMD EPYC).", "RPBE single point, with a search for lower electronic states, in the DFT code, 3 runs (128 to 146 atoms): 164 to 910 s each on 16 vCPUs (AMD EPYC, Intel Xeon).", "PBEsol single point, with a search for lower electronic states, in the DFT code, 4 runs (146 to 147 atoms): 28 to 40 s each on one H100.", "RPBE single point, with a search for lower electronic states, in the DFT code, 2 runs (146 atoms): 24 to 34 s each on one H200.", "r²SCAN relaxation (146 atoms): 21 s on one H200.", "r²SCAN relaxation, 4 runs (146 to 147 atoms): 508 to 1,091 s each on 16 vCPUs (AMD EPYC, Intel Xeon).", "r²SCAN relaxation, 2 runs (146 to 147 atoms): 22 to 23 s each on one H100.", "r²SCAN single point, with a search for lower electronic states, in the DFT code, 3 runs (146 to 147 atoms): 96 to 107 s each on one H100.", "RPBE single point, with a search for lower electronic states, in the DFT code, 2 runs (146 to 147 atoms): 36 to 41 s each on one H100."]}